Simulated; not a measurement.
{"fragment": "tmm", "formula": "C4H6", "abbreviations": {"tmm": "trimethylenemethane, C4H6"}, "face": "Ru(10-11)", "about": "Part of a network of reactions for the thermal atomic layer deposition of Ru on itself. The slab was cut from the crystal at rev-vdW-DF2's lattice (a = 2.711, c = 4.276 Å), and is 6.5 Å thick, with its lowest 50% of atoms held. In rev-vdW-DF2 its surface energy is 10% above that of the lowest face that was tried, (0001). In rev-vdW-DF2's tests of this slab with Cl, CO and an adatom, a finer k-mesh than the energies' moved an energy of adsorption by up to 0.02 eV (1.0%), a wider cell (where the site was the same) by 0.008 eV (0.4%), and more held layers by 0.09 eV (4.8%), where the percentages are of those energies' mean size.", "method": "Plane-wave PAW DFT. rev-vdW-DF2 made the structures and vibrations, from starts that learned potentials proposed, and r²SCAN+rVV10, optB88-vdW and RPBE are single points on those structures. optB88-vdW is close kin to rev-vdW-DF2, so their agreement shows little, and RPBE has no dispersion, so it binds large fragments too weakly. A star marks what is adsorbed. Each fragment is alone in its cell on a clean face, where a film that grows is crowded and rough. Energies are electronic, with no zero-point energy unless they say so. The slab is Ru56, with its lowest 28 atoms held, in a cell of 0.93 nm² by 22.5 Å, with a dipole correction. Its k-mesh is 2×2 shifted for structures and 3×3 for energies, which are extrapolated from a Gaussian smearing of 0.2 eV. Each energy had a search for lower electronic states. rev-vdW-DF2's also tested for a magnet, and the other methods have spin only where it found one. Free molecules and solids were relaxed in rev-vdW-DF2 too, in cells and meshes of their own, and each method has one cutoff for them and the slab. Atoms count as bonded within 1.22 times the sum of their covalent radii plus 0.1 Å, and hollows of different stacking aren't told apart. Wavenumbers are with the slab held still, so by the reduced mass the stretch of a bond to one of its atoms is too low, by up to about half where that atom is much the lighter.", "search": "The learned potential PET-MAD relaxed 112 starts, which were made by docking it at random sites. It then tried 64 changes to the lowest. Another learned potential relaxed 144 more starts. DFT relaxed 5 of the proposed structures.", "known_errors": ["Against 9 binding energies of H, O and small molecules on Ru, Rh and Ir, derived from measurements, the mean absolute error was 0.33 eV (29% of the mean size) in rev-vdW-DF2, 0.49 (43%) in r²SCAN+rVV10, 0.33 (29%) in optB88-vdW and 0.29 (25%) in RPBE. In rev-vdW-DF2, all of them were too strong. RPBE's error is mostly that of NH₃ and two alkanes, which it binds too weakly or not at all. In rev-vdW-DF2, 7 differences between them of over 0.2 eV (0.61 on average) were 25% off, and 100% had the right sign. So rev-vdW-DF2 missed our pass mark (0.2 eV and 25%, with differences under 50% off and 85% right in sign). Trends between faces are barely tested. No measured case had a halogen, a precursor or a large ligand, or was on Mo or a compound.", "A random 75 early fragments were searched again, about three times as hard and from another seed. In rev-vdW-DF2 that found a state over 0.1 eV lower (3% of a mean formation energy) in 6 of them, by at most 0.8 eV. The larger ones among them had had about 50 to 65 starts on PET-MAD, where later ones have 112."], "first_starts_that_became_something_else_on_PET-MAD": {"cyclo[C(CH2)CH2CH2]*": 9, "CH2C(CH)CH2* + H*": 5}, "formation_energy_eV": {"reaction": "4 CH4(g) → tmm* + 5 H2(g)", "rev-vdW-DF2": 2.02, "r²SCAN+rVV10": 2.21, "optB88-vdW": 2.12, "RPBE": 3.81, "range": "1.79 eV, 70% of their mean size (0.19 eV without RPBE)", "signs": "agree"}, "in_rev-vdW-DF2": {"bonded": "C to 1 Ru; C to 2 Ru (×3)", "bonds_to_the_slab_Å": {"C1–Ru(s)": [2.18], "C4–Ru(s)": [2.52, 2.52], "C5–Ru(s)": [2.15, 2.53], "C8–Ru(s)": [2.15, 2.53]}, "own_bonds_Å": {"C1–C4": 1.47, "C4–C5": 1.46, "C4–C8": 1.46}, "bader_charge_e": -0.52, "bader_charges_e": {"C1": -0.16, "C4": -0.06, "C5": -0.21, "C8": -0.21}, "work_function_eV": {"clean": 5.2, "with_it": 4.5}, "d_band_centre_of_the_bonded_atoms_when_clean_eV": -1.38, "largest_move_of_a_slab_atom_Å": 0.12, "wavenumbers_cm-1": "106 114 167 334 394 396 413 461 582 614 651 671 816 901 931 977 979 1017 1038 1243 1267 1358 1378 1402 2586 2597 2952 3024 3031 3032", "poses_and_their_eV_above_it_on_the_structures_mesh": [["C to 1 Ru; C to 2 Ru (×3)", 0.0], ["C to 1 Ru (×2); C to 2 Ru (×2)", 0.0], ["C to 1 Ru (×3)", 0.1], ["C to 2 Ru; C to 1 Ru (×3)", 0.15], ["C to 1 Ru (×3); C to 2 Ru", 0.15]], "structure_Å": "C1 0.00 0.00 2.10; H2 0.37 -0.91 2.58; H3 0.37 0.91 2.59; C4 -1.44 0.00 1.84; C5 -2.17 1.26 1.73; H6 -1.75 2.12 2.27; H7 -3.27 1.17 1.98; C8 -2.17 -1.26 1.73; H9 -1.76 -2.12 2.27; H10 -3.27 -1.16 1.98; Ru(s) 0.88 0.00 0.11; Ru(s) -1.41 1.38 -0.28; Ru(s) -1.41 -1.38 -0.28; Ru(s) -4.05 1.38 0.05; Ru(s) -4.05 -1.37 0.05"}, "run_times": ["a search for a fragment's poses with the learned potential PET-MAD (66 atoms): 326 s on 16 vCPUs (AMD EPYC).", "relaxations with a learned potential, and not DFT (66 atoms): 18 s on one shared H100.", "rev-vdW-DF2 relaxation of a slab, 6 runs (56 to 66 atoms): 27 to 221 s each on 16 vCPUs (AMD EPYC, Intel Xeon).", "rev-vdW-DF2 single point on a slab, with a search for lower electronic states, 3 runs (56 to 66 atoms): 19 to 218 s each on 16 vCPUs (AMD EPYC).", "r²SCAN+rVV10 single point on a slab, with a search for lower electronic states, 2 runs (56 to 66 atoms): 134 to 191 s each on 16 vCPUs (AMD EPYC, Intel Xeon).", "optB88-vdW single point on a slab, with a search for lower electronic states, 2 runs (56 to 66 atoms): 41 to 45 s each on 16 vCPUs (AMD EPYC).", "RPBE single point on a slab, with a search for lower electronic states, 2 runs (56 to 66 atoms): 65 to 106 s each on 16 vCPUs (Intel Xeon).", "rev-vdW-DF2 force constants of an adsorbate by finite differences in the DFT code, 2 runs (66 atoms): 335 to 946 s each on 16 vCPUs (AMD EPYC, Intel Xeon)."]}